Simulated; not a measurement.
{"formula": "MgNi2Sn", "space_group": "Fm-3m", "property": "electron–phonon coupling and superconductivity", "method": {"name": "Harmonic phonons and their coupling to the electrons by linear response in r²SCAN, without spin–orbit coupling, and then the isotropic Eliashberg equations, with an assumed μ* of 0.13, the conventional value (arXiv:cond-mat/9604124), which we take at the phonons' root mean square energy", "program": "dft", "known_error": "In our tests on 39 superconductors it gave 0.3 to 5.5 times the measured transition temperature, and typically 1.3 times, on 20 its λ was typically 1.5 times the value inferred from experiment, and a few metals that hardly superconduct, or don't, got transitions of up to 12 K."}, "notes": ["The mesh of phonons stands for a supercell 13 Å wide. The electrons' smearing of 0.4 eV, with which the phonons were calculated, can hide a weak charge-density wave. For the sums over the Fermi surface, the phonons and their coupling were interpolated onto a much denser mesh.", "The anisotropic transition temperature is from equations that let the gap vary over the Fermi surface, and follow the density of states away from the Fermi level.", "A transition temperature of zero means that none was found down to 0.1 K."], "caution": "Some of these results are doubtful; see the notes after them.", "structure": {"cell": {"a": 6.11}, "sites": [["Mg", "4a", 0, 0, 0], ["Ni", "8c", 0.25, 0.25, 0.25], ["Sn", "4b", 0.5, 0.5, 0.5]], "relaxed_in": "r²SCAN", "starting_structure": "a measured one from the Crystallography Open Database"}, "values": {"electron_phonon_coupling_lambda": 0.33, "lambda_by_the_element_that_moves": {"Mg": 0.02, "Ni": 0.21, "Sn": 0.09}, "three_lowest_branches_share_of_lambda_percent": 54, "most_strongly_coupled_share_of_the_zone_that_gives_half_of_lambda_percent": 39, "superconducting_temperature_K": 0.0, "superconducting_temperature_at_other_mu_star_K": {"0.10": 0.15, "0.16": 0}, "superconducting_temperature_anisotropic_K": 0.14, "sommerfeld_coefficient_with_phonon_enhancement_mJ_per_K2_per_mol_of_formula_units": 5.9, "states_of_both_spins_at_fermi_level_per_eV_per_atom": 0.47, "plasma_energy_eV": 6.5, "root_mean_square_fermi_speed_1e6_m_per_s": 0.7, "coupling_weighted_logarithmic_mean_phonon_energy_meV": 13, "coupling_weighted_root_mean_square_phonon_energy_meV": 16, "lambda_times_mean_square_phonon_energy_meV2": 80, "phonon_energy_below_which_half_of_lambda_lies_meV": 13, "highest_phonon_energy_meV": 36}, "ground_state": {"method": "r²SCAN", "program": "dft", "energy_above_hull_meV_per_atom": 14, "magnetic_order": "none"}, "notes_on_the_results": {"notes": ["With an eighth of the points on the mesh for the Fermi surface, λ comes out within 1%. The full mesh's density of states is within 3% of the converged one. The phonons' own mesh wasn't refined. The phonons were calculated directly at none of the wavevectors that would double the primitive cell, so an instability there could be missed."]}, "run_times": {"this_property": ["r²SCAN single point (4 atoms, 6×6×6 k-mesh): 4 s on 4 vCPUs (AMD EPYC).", "r²SCAN relaxation, 2 runs (4 atoms, 2 steps): 6 s (9×9×9 k-mesh) and 9 s (15×15×15 k-mesh) on 4 vCPUs (AMD EPYC).", "r²SCAN DFPT electron–phonon coupling with its ground state, Boltzmann resistivity and Eliashberg equations (4 atoms, 9×9×9 k-mesh, 3×3×3 q-mesh, 22×22×22 fine k- and q-mesh): 5.3 min on 16 vCPUs (AMD EPYC).", "Together these used 87 vCPU-minutes."]}}